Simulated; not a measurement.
{"formula": "BaSrPd2Al4", "space_group": "Amm2", "property": "Bader charges", "method": {"name": "r²SCAN, with Bader's analysis of the density", "program": "our DFT code", "known_error": "In our tests on over 100 crystals, our DFT code's and VASP's mean charges of an element differed by 0.01 e in the median, and by about 0.3 e at most, in perchlorates, where our DFT code's match a calculation with all the electrons."}, "notes": ["Sites are numbered by element in the order of the structure's list, and are given only where an element's atoms differ by 0.05 e or more.", "A Bader charge is not an oxidation state: in a salt it's usually smaller, and in an alloy it also counts how the atoms share the space.", "Our own script averages the atoms' charges, and gives any maximum of the density on a bond between two like atoms of a non-metal or metalloid to those atoms.", "Electrons between the atoms, as in an electride, count as an atom's unless the density has a maximum there."], "structure": {"cell": {"a": 7.477, "b": 4.272, "c": 11.854}, "sites": [["Ba", "2a", 0, 0, 0], ["Sr", "2b", 0.5, 0, 0.0837], ["Pd", "2a", 0, 0, 0.2661], ["Pd", "2b", 0.5, 0, 0.8177], ["Al", "4c", 0.1904, 0, 0.7281], ["Al", "4c", 0.316, 0, 0.3528]], "relaxed_in": "r²SCAN", "starting_structure": "a calculated one from the Open Quantum Materials Database"}, "values": {"mean_charges_e": {"Ba": 1.16, "Sr": 1.36, "Pd": -2.93, "Al": 0.84}, "charges_of_unlike_sites_e": {"Pd1": -2.77, "Pd2": -3.1, "Al1": 0.8, "Al2": 0.88}, "mean_basin_volumes_Å3": {"Ba": 28.5, "Sr": 21.6, "Pd": 33.9, "Al": 17.9}}, "ground_state": {"method": "r²SCAN", "program": "our DFT code", "energy_above_hull_meV_per_atom": 10, "magnetic_order": "none"}, "run_times": {"this_property": ["Our DFT code, r²SCAN single point with Bader charges (8 atoms, 540 k-points): 39 s on 4 vCPUs (AMD EPYC)."]}}